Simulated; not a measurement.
{"formula": "RhIn3", "space_group": "P4_2/mnm", "property": "phonon spectrum", "method": {"name": "harmonic phonons by finite displacements in r²SCAN", "program": "The DFT code for the forces and phonopy 4.13 for the interpolation, with our own scripts for the force constants and sums", "known_error": "In our tests on crystals that r²SCAN makes metals without moments, the entropy at 298 K was typically 2% from the measured one and at worst 13% too low (13 crystals), the highest optical frequency at Γ, without any longitudinal shift, typically 4% and at worst 14% (14), and the zone's boundary wasn't tested."}, "notes": ["The force constants are from frozen waves at 6 distinct wavevectors, on a superlattice that is at least 14 Å across. The softest waves were calculated again with more k-points.", "The electrons are smeared by 0.15 eV, which weakens any anomaly that comes from the Fermi surface.", "The sums over the modes are given whether or not the crystal survives to each temperature, and leave out anharmonicity, thermal expansion and the electrons' part.", "The k-points can move a metal's low modes far: in our tests a denser mesh raised one by half in one metal, and made a large imaginary one real in another.", "An instability that the Fermi surface causes between the calculated wavevectors could be missed, as could a weak one to a uniform strain.", "The Debye temperature is that of a Debye spectrum with the same mean frequency, and can lie far from the usual one, which rests on the sound waves.", "The dispersion's lines are in the reciprocal axes of the conventional cell, and run from Γ up to the wave that doubles the primitive cell. A point with * is interpolated, which is least sure for the lowest branches, and can make a real mode imaginary."], "caution": "The crystal's structure or ground state is in some doubt; see the notes after the results.", "structure": {"cell": {"a": 7.027, "c": 7.189}, "sites": [["Rh", "4f", 0.1561, 0.1561, 0], ["In", "4c", 0, 0.5, 0], ["In", "8j", 0.3485, 0.3485, 0.2579]], "relaxed_in": "r²SCAN", "starting_structure": "a calculated one from the Materials Project"}, "values": {"has_imaginary_modes": false, "highest_frequency_cm-1": 234, "optical_frequencies_at_gamma_cm-1": [27, 27, 30, 30, 33, 52, 63, 68, 68, 69, 79, 81, 81, 84, 84, 84, 85, 85, 86, 91, 93, 102, 102, 109, 111, 111, 126, 130, 130, 153, 166, 166, 167, 172, 173, 175, 180, 180, 189, 205, 205, 216, 227, 233, 233], "frequencies_at_zone_boundary_cm-1": {"X": [24, 24, 32, 32, 43, 43, 46, 46, 57, 57, 67, 67, 74, 74, 75, 75, 86, 86, 89, 89, 93, 93, 99, 99, 116, 116, 117, 117, 120, 120, 132, 132, 132, 132, 152, 152, 173, 173, 192, 192, 205, 205, 208, 208, 217, 217, 230, 230], "R": [24, 24, 28, 28, 42, 42, 49, 49, 65, 65, 73, 73, 74, 74, 77, 77, 81, 81, 90, 90, 99, 99, 102, 102, 107, 107, 116, 116, 125, 125, 134, 134, 140, 140, 150, 150, 174, 174, 184, 184, 210, 210, 211, 211, 222, 222, 223, 223], "M": [26, 26, 44, 44, 44, 44, 49, 49, 52, 52, 61, 61, 68, 68, 90, 90, 91, 91, 92, 92, 96, 96, 105, 105, 108, 108, 109, 109, 122, 122, 124, 124, 130, 130, 167, 167, 177, 177, 182, 182, 199, 199, 200, 200, 226, 226, 229, 229], "Z": [27, 27, 38, 38, 45, 45, 49, 49, 50, 50, 56, 56, 83, 83, 84, 84, 84, 84, 89, 89, 90, 90, 91, 91, 111, 111, 116, 116, 127, 127, 128, 128, 130, 130, 164, 164, 172, 172, 180, 180, 207, 207, 209, 209, 210, 210, 232, 232], "A": [30, 30, 38, 38, 45, 45, 48, 48, 53, 53, 61, 61, 71, 71, 80, 80, 90, 90, 97, 97, 98, 98, 99, 99, 102, 102, 109, 109, 112, 112, 129, 129, 155, 155, 166, 166, 172, 172, 187, 187, 194, 194, 195, 195, 228, 228, 229, 229]}, "dispersion_cm-1": {"(ζ, 0, 0)": {"ζ = 0": [0, 0, 0, 27, 27, 30, 30, 33, 52, 63, 68, 68, 69, 79, 81, 81, 84, 84, 84, 85, 85, 86, 91, 93, 102, 102, 109, 111, 111, 126, 130, 130, 153, 166, 166, 167, 172, 173, 175, 180, 180, 189, 205, 205, 216, 227, 233, 233], "ζ = 1/4*": [23, 26, 27, 28, 30, 32, 43, 47, 55, 58, 64, 64, 72, 74, 77, 82, 83, 85, 86, 87, 89, 95, 96, 98, 99, 106, 111, 115, 117, 124, 127, 131, 149, 150, 153, 165, 167, 178, 184, 184, 192, 195, 206, 213, 215, 222, 229, 234], "ζ = 1/2": [24, 24, 32, 32, 43, 43, 46, 46, 57, 57, 67, 67, 74, 74, 75, 75, 86, 86, 89, 89, 93, 93, 99, 99, 116, 116, 117, 117, 120, 120, 132, 132, 132, 132, 152, 152, 173, 173, 192, 192, 205, 205, 208, 208, 217, 217, 230, 230]}, "(ζ, ζ, 0)": {"ζ = 0": [0, 0, 0, 27, 27, 30, 30, 33, 52, 63, 68, 68, 69, 79, 81, 81, 84, 84, 84, 85, 85, 86, 91, 93, 102, 102, 109, 111, 111, 126, 130, 130, 153, 166, 166, 167, 172, 173, 175, 180, 180, 189, 205, 205, 216, 227, 233, 233], "ζ = 1/4*": [25, 26, 27, 36, 36, 39, 45, 50, 56, 60, 63, 64, 68, 76, 78, 84, 85, 86, 87, 88, 91, 92, 98, 104, 106, 106, 111, 114, 123, 124, 126, 131, 134, 141, 156, 169, 171, 177, 181, 191, 193, 194, 208, 210, 219, 221, 231, 231], "ζ = 1/2": [26, 26, 44, 44, 44, 44, 49, 49, 52, 52, 61, 61, 68, 68, 90, 90, 91, 91, 92, 92, 96, 96, 105, 105, 108, 108, 109, 109, 122, 122, 124, 124, 130, 130, 167, 167, 177, 177, 182, 182, 199, 199, 200, 200, 226, 226, 229, 229]}, "(0, 0, ζ)": {"ζ = 0": [0, 0, 0, 27, 27, 30, 30, 33, 52, 63, 68, 68, 69, 79, 81, 81, 84, 84, 84, 85, 85, 86, 91, 93, 102, 102, 109, 111, 111, 126, 130, 130, 153, 166, 166, 167, 172, 173, 175, 180, 180, 189, 205, 205, 216, 227, 233, 233], "ζ = 1/4*": [25, 25, 29, 29, 35, 35, 36, 39, 53, 59, 64, 64, 74, 83, 83, 83, 84, 84, 85, 88, 88, 92, 92, 95, 95, 98, 115, 120, 120, 121, 130, 130, 141, 151, 165, 165, 168, 174, 180, 180, 193, 198, 206, 206, 215, 222, 233, 233], "ζ = 1/2": [27, 27, 38, 38, 45, 45, 49, 49, 50, 50, 56, 56, 83, 83, 84, 84, 84, 84, 89, 89, 90, 90, 91, 91, 111, 111, 116, 116, 127, 127, 128, 128, 130, 130, 164, 164, 172, 172, 180, 180, 207, 207, 209, 209, 210, 210, 232, 232]}}, "density_of_states": {"bin_width_cm-1": 20, "percent_of_modes": [0, 10, 9, 11, 17, 11, 8, 6, 6, 7, 7, 7]}, "mean_frequency_cm-1": 116, "mean_frequency_by_element_cm-1": {"Rh": 156, "In": 102}, "debye_temperature_of_the_mean_frequency_K": 222, "widest_gap_cm-1": 0, "zero_point_energy_meV_per_atom": 21.5, "vibrational_free_energy_meV_per_atom": {"50 K": 20, "100 K": 13, "200 K": -16, "298 K": -56, "600 K": -223, "1000 K": -505}, "vibrational_entropy_J_per_K_mol_atoms": {"50 K": 8.4, "100 K": 19.4, "200 K": 34.4, "298 K": 43.9, "600 K": 61.0, "1000 K": 73.7}, "isochoric_heat_capacity_J_per_K_mol_atoms": {"50 K": 12.1, "100 K": 19.4, "200 K": 23.2, "298 K": 24.1, "600 K": 24.7, "1000 K": 24.9}, "isochoric_specific_heat_at_298_K_J_per_g_K": 0.216, "mean_on_site_force_constant_N_per_m": {"Rh": 163, "In": 93}, "rms_displacement_along_one_axis_at_298_K_Å": {"Rh": 0.075, "In": 0.132}, "rms_displacement_along_one_axis_at_0_K_Å": {"Rh": 0.035, "In": 0.045}, "rms_displacement_by_axis_at_298_K_Å": {"Rh": {"c": 0.081, "perpendicular to c": 0.072}, "In": {"c": 0.143, "perpendicular to c": 0.127}}}, "ground_state": {"method": "r²SCAN", "program": "dft", "energy_above_hull_meV_per_atom": 0, "magnetic_order": "none"}, "notes_on_the_results": {"notes": ["The zone's boundary is listed only where a wave doubles the cell. The softest mode there has 100% of its kinetic energy on In. In moves furthest.", "The spectrum has no gap wider than 6 cm⁻¹.", "The remaining notes are on the crystal's structure and ground state.", "Learned potentials relaxed some other structures of this formula and put them higher, and DFT didn't calculate them, so one may still be lower."]}, "run_times": {"this_property": ["r²SCAN single point (16 atoms, 256 k-points): 39 s on 4 vCPUs (AMD EPYC).", "r²SCAN single point, 44 runs: from 30 s (16 atoms, 768 k-points) to 7.3 min (32 atoms, 384 k-points) on 16 vCPUs, summing to 93 min.", "phonopy, phonon spectrum and thermal properties from given force constants (16 atoms): 2 s on 4 vCPUs (AMD EPYC).", "phonopy, phonon density of states from given force constants (16 atoms): 2 s on 4 vCPUs (AMD EPYC).", "phonopy, phonon dispersion from given force constants (16 atoms): 2 s on 4 vCPUs (AMD EPYC).", "Together these used 25 vCPU-hours."]}}